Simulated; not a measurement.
{"formula": "(NH4)2V3O8", "space_group": "P4bm", "property": "spontaneous polarisation and its reversal", "method": {"name": "r²SCAN+U+rVV10 (U = 1 eV on V), by the Berry phase along a path from a relaxed non-polar structure, at 0 K", "program": "The DFT code, with our own scripts for that structure, the path, the branch and the barrier", "known_error": "The error of these figures isn't known, since our tests against measurement counted no such run."}, "notes": ["Of three far references that were found, DFT was given only the one that a learned potential, PET-OMat, chose after relaxing each itself. No value here is the potential's.", "References were sought only in the crystal's primitive cell. An antipolar order that needs a larger cell wasn't tried, and could lie far lower, even below the crystal.", "The search can miss a real ferroelectric, as in our tests it did NaNO₂, which reverses by turning its groups.", "The remaining notes are on the crystal's structure and ground state.", "r²SCAN+U+rVV10 can choose the wrong magnetic order, or give one to a crystal that really has none.", "A U can give moments to a compound with one d electron that really has none, as it does the metal SrVO₃, and VO₂, whose ions really pair."], "caution": "Some of these results are doubtful; see the notes after them.", "values": {"spontaneous_polarisation_μC_per_cm2": null, "switching_barrier_upper_bound_meV_per_atom": null, "polar_well_depth_upper_bound_meV_per_atom": null, "ideal_switching_field_upper_bound_MV_per_cm": null}, "structure": {"cell": {"a": 8.867, "c": 5.445}, "sites": [["N", "4c", 0.1734, 0.6734, 0], ["H", "4c", 0.107, 0.607, 0.1087], ["H", "4c", 0.2436, 0.7436, 0.1008], ["H", "8d", 0.1065, 0.7394, 0.8905], ["V", "2a", 0, 0, 0.5357], ["V", "4c", 0.3674, 0.8674, 0.5387], ["O", "2a", 0, 0, 0.2427], ["O", "2b", 0.5, 0, 0.6577], ["O", "4c", 0.3724, 0.8724, 0.2378], ["O", "8d", 0.0818, 0.1934, 0.6467]], "relaxed_in": "r²SCAN+U+rVV10 (U = 1 eV on V)", "starting_structure": "a measured one from the Crystallography Open Database"}, "ground_state": {"method": "r²SCAN+U+rVV10", "program": "dft", "energy_above_hull_meV_per_atom": 35, "magnetic_order": "ferromagnetic", "kind_of_order_is_decided_in_this_method": false}, "notes_on_the_results": {"notes": ["Those differ slightly, which adds to the error of any difference between the runs, and can by itself fail a check.", "This run failed a check, so its figures are only in these notes, as calculated, and aren't given as values. The route that was found is so long and so high that it says little of the crystal's own polarisation.", "The polarisation came out as 7.3 μC/cm², along +c. The polarisation is the change from the reference, a non-polar structure halfway to the reversed crystal, on the one branch that the Berry phase follows over 11 points of a path from there to the crystal, which are interpolated and not relaxed. It is the charge that this route carries, and one that moves other atoms, or turns whole molecules, can give another size or the opposite sign.", "Relaxed with its symmetry held, the reference has space group P2_1/c, and came out 27.8 meV per atom above the crystal.", "With its own axes and origin, it has a = 5.939 Å, b = 8.546 Å, c = 7.621 Å and beta = 92.98°, with N at 4e (0.4974, 0.1701, 0.2736), H at 4e (0.3783, 0.1973, 0.1775), H at 4e (0.3951, 0.5836, 0.2707), H at 4e (0.4094, 0.1227, 0.3743), H at 4e (0.411, 0.7318, 0.6889), V at 2a (0, 0, 0), V at 4e (0.0159, 0.0959, 0.6522), O at 4e (0.0223, 0.2128, 0.1093), O at 4e (0.1958, 0.5736, 0.6719), O at 4e (0.1986, 0.0096, 0.4915) and O at 4e (0.2161, 0.0572, 0.8267).", "From the reference to the crystal, the crystal's sites move along the polarisation by N +0.03, H1 +0.13, H2 +0.57, H3 −0.33, V1 +0.22, V2 +0.24, O1 −0.31, O2 −0.20, O3 −0.27 and O4 +0.26 Å, measured from the mean of the O atoms. The largest shift in any direction is 1.45 Å, of H.", "Barrier to reversal: at most 645 meV per atom, at 38% of the way from the crystal to the reference. The points between the two are interpolated and not relaxed, so the hump may be far smaller or absent on a better path, and another route could be easier. Without the hump, the barrier would be the reference's own height.", "No switching field is given, since the polarisation, as interpolated over 8 even steps, grows only slowly along part of the path, or falls there.", "The path has a gap at every point that was calculated, and the reference's is 1.16 eV.", "The search found only far references, which take a large shear, or a shift of over 1.2 Å for some atom or 0.56 Å as a root mean square. A real crystal may well not switch by so long a route.", "With a U this crystal's electrons have several states, which weren't searched again in the reference. That could therefore lie lower, so its energy, the well's depth and the field aren't given as values. Where a reference slides back into the crystal, it is relaxed again from a symmetric filling of the orbitals, which can leave it tens of meV per atom too high.", "A path with a barrier of over 300 meV per atom doesn't show that a field could reverse the crystal.", "The remaining notes are on the crystal's structure and ground state.", "The magnetic order is undecided, since the lowest states are too close to rank with confidence."]}, "run_times": {"this_property": ["The learned potential PET-OMat, screening of polarisation-switching paths (42 atoms, 3 paths): 39 s on 4 vCPUs (AMD EPYC).", "r²SCAN+U+rVV10 relaxation, 3 runs (42 atoms, spin-polarised): from 24 s (24 k-points, 2 steps) to 2.0 min (24 k-points, 22 steps) on 16 vCPUs (AMD EPYC), summing to 3.6 min.", "r²SCAN+U+rVV10 single point with band energies, 2 runs (42 atoms, 112 k-points, spin-polarised): 68 s (bands at 10 k-points) and 80 s (bands at 70 k-points) on 16 vCPUs (AMD EPYC).", "r²SCAN+U+rVV10 single point with Berry-phase polarisation, 6 runs (42 atoms, 80 k-points, spin-polarised): 2.7 to 3.5 min each on 16 vCPUs (AMD EPYC), summing to 18 min.", "r²SCAN+U+rVV10 single point with Berry-phase polarisation, 5 runs (42 atoms, 80 k-points, spin-polarised): 26 to 53 s each on 16 vCPUs (AMD EPYC), summing to 3.9 min.", "Together these used 7.5 vCPU-hours."]}}